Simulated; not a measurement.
{"formula": "TcO2", "space_group": "P2_1/c", "property": "effective masses", "method": {"name": "r²SCAN without spin–orbit coupling or phonons, as the bare bands' conductivity masses, averaged over each edge's carriers at 300 K", "program": "The DFT code and BoltzTraP2 26.3.1", "known_error": "We have no test on magnets, whose masses depend strongly on the functional."}, "notes": ["A carrier's mass is the harmonic mean over directions.", "The distance to the next band is the least at one k-point, among the states within 0.1 eV of the edge.", "The moments are held in their order, which a real crystal may have lost at 300 K. Another order, even of nearly the same energy, can halve or double a heavy mass.", "The remaining notes are on the crystal's structure and ground state.", "r²SCAN can choose the wrong magnetic order, or give one to a crystal that really has none."], "caution": "Some of these results are doubtful; see the notes after them.", "values": {"electron_mass_mₑ": 2.4, "electron_masses_by_direction_mₑ": {"along c": 1.6, "along b": 2.0, "normal to the bc plane": 8.2}, "electron_density_of_states_mass_mₑ": 6.2, "effective_density_of_conduction_states_at_300_K_per_cm3": 3.9e+20, "distance_to_the_next_conduction_band_of_its_spin_eV": 0.0, "hole_mass_mₑ": 2.1, "hole_masses_by_direction_mₑ": {"along b": 1.8, "at 21° from the normal to the bc plane": 2.0, "at 21° from c": 2.8}, "hole_density_of_states_mass_mₑ": 4.4, "effective_density_of_valence_states_at_300_K_per_cm3": 2.3e+20, "distance_to_the_next_valence_band_of_its_spin_eV": 0.0}, "structure": {"cell": {"a": 5.508, "b": 4.804, "c": 5.533, "beta": 117.84}, "sites": [["Tc", "4e", 0.2375, 0.0079, 0.2208], ["O", "4e", 0.1139, 0.7015, 0.3791], ["O", "4e", 0.3938, 0.1839, 0.5944]], "relaxed_in": "r²SCAN", "starting_structure": "a calculated one from the Materials Project"}, "ground_state": {"method": "r²SCAN", "program": "dft", "energy_above_hull_meV_per_atom": 0, "magnetic_order": "antiferromagnetic"}, "notes_on_the_results": {"notes": ["The gap of these bands, 0.45 eV, is well under HSE06's, 1.78, but HSE06 can overstate the gaps of such compounds, so either may be the nearer.", "The real crystal may be a metal, without these band edges.", "The magnetic cell is twice as large as the crystal's primitive cell. That folds the bands, so the next band can be the same one, brought from another wavevector.", "The remaining notes are on the crystal's structure and ground state.", "Without a U, the gap in r²SCAN of a compound with moments on an open d shell can be several times too narrow."]}, "run_times": {"this_property": ["r²SCAN single point with band energies, 7 runs (24 atoms, 150 k-points, spin-polarised): from 12 s (bands at 2 k-points) to 46 s (bands at 320 k-points) on 16 vCPUs (AMD EPYC), summing to 3.5 min.", "BoltzTraP2, band interpolation and Boltzmann transport (24 atoms, 14 bands, 670 irreducible k-points): 39 s on 4 vCPUs (Intel Xeon).", "Together these used 59 vCPU-minutes."]}}